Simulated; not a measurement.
{"material": "amorphous Ti₃₇Zr₂₇B₂₀Si₁₆", "nominal_atomic_percent": {"B": 20.0, "Si": 16.0, "Ti": 37.0, "Zr": 27.0}, "how_its_cells_were_made": "The learned potential PET-MAD-S 1.6 cooled 6 melts of about 100 atoms (starting temperature 3500 to 3800 K) at 95 to 100 K/ps, with its pressure corrected to DFT's, to 45% of their starting temperature, and then to 300 K in a few ps. VASP, in r²SCAN at one k-point, without spin, then relaxed each glass's atoms and volume at 0 K. So fast a quench leaves more disorder than a real glass has, and the composition may really crystallise or unmix.", "cell": "Number 6 of 6. One cell's values scatter about the glass's.", "atoms_in_the_cell": {"B": 20, "Si": 16, "Ti": 37, "Zr": 27}, "structure": {"method": "A learned potential's quench, relaxed in r²SCAN by VASP.", "cubic_cell_side_angstrom": 11.693, "positions_angstrom": {"B": [[4.69, 11.09, 3.9], [2.75, 5.73, 3.73], [8.0, 4.0, 0.7], [7.35, 6.46, 3.52], [4.8, 5.61, 9.9], [7.65, 7.47, 4.84], [4.85, 7.87, 9.06], [3.06, 7.25, 2.89], [11.49, 2.32, 7.78], [5.56, 0.36, 5.14], [2.83, 10.04, 6.65], [11.68, 0.01, 10.43], [5.14, 5.86, 11.51], [11.22, 6.27, 2.4], [10.95, 10.48, 9.41], [6.49, 9.72, 7.3], [1.78, 7.58, 10.24], [6.4, 3.21, 4.49], [10.46, 10.51, 7.73], [5.29, 6.32, 8.46]], "Si": [[0.98, 10.06, 3.06], [9.07, 7.83, 11.14], [3.39, 1.52, 8.13], [2.09, 8.14, 6.55], [8.44, 5.09, 10.75], [3.98, 2.5, 10.44], [0.01, 2.65, 2.08], [10.57, 1.97, 4.28], [0.49, 4.04, 11.49], [9.29, 3.81, 3.82], [7.64, 11.49, 10.04], [5.1, 5.55, 6.67], [10.95, 6.31, 6.16], [8.1, 2.47, 7.55], [4.42, 10.02, 0.02], [7.48, 11.26, 2.28]], "Ti": [[7.19, 9.42, 0.09], [1.58, 2.65, 6.43], [10.2, 3.56, 6.39], [10.71, 1.94, 11.48], [6.84, 4.56, 8.62], [4.55, 4.27, 4.65], [10.54, 0.6, 6.33], [2.94, 9.25, 8.94], [9.99, 0.84, 9.01], [6.72, 7.03, 10.15], [2.45, 5.59, 6.03], [3.97, 7.62, 11.13], [2.87, 5.01, 10.94], [0.59, 10.14, 5.7], [9.54, 6.35, 3.86], [7.11, 4.18, 2.74], [0.98, 0.83, 3.8], [5.99, 1.62, 9.09], [3.8, 4.11, 8.36], [3.15, 11.34, 2.13], [10.26, 3.68, 9.43], [0.68, 9.55, 10.85], [0.53, 0.03, 1.1], [3.22, 9.36, 4.38], [5.76, 9.86, 9.42], [1.49, 5.6, 1.74], [4.57, 8.41, 6.93], [2.96, 6.63, 8.61], [8.81, 1.92, 1.88], [10.07, 4.57, 1.37], [2.16, 8.59, 1.3], [4.77, 11.17, 7.29], [8.05, 8.66, 2.9], [7.75, 11.47, 7.38], [8.19, 2.4, 10.66], [5.97, 3.87, 11.36], [8.84, 9.39, 9.1]], "Zr": [[9.61, 11.01, 0.11], [7.2, 6.48, 1.15], [5.12, 6.92, 4.36], [0.79, 7.53, 4.12], [1.13, 11.5, 8.07], [1.28, 2.31, 9.68], [3.15, 0.45, 5.36], [10.64, 8.4, 1.63], [11.69, 8.32, 8.26], [2.78, 11.69, 10.63], [5.34, 1.6, 3.1], [2.57, 2.34, 0.94], [9.39, 6.28, 8.46], [0.23, 4.54, 4.18], [9.5, 8.89, 5.87], [7.12, 7.48, 7.27], [10.02, 10.97, 3.54], [11.47, 6.54, 10.99], [0.64, 4.86, 8.14], [5.83, 0.66, 0.22], [5.46, 2.42, 6.49], [6.57, 9.92, 4.94], [5.17, 9.06, 2.3], [7.96, 1.49, 4.77], [2.57, 3.15, 3.58], [4.27, 5.26, 1.86], [7.59, 4.88, 5.64]]}}, "density": {"method": "The volume that VASP's r²SCAN gave after the learned potential's quench.", "known_error": "Against 31 measured amorphous metals it was 3% high on average, and its root-mean-square error in a change was 9%.", "g_per_cm3": 5.09}, "resistivity": {"method": "Calculated by the Kubo–Greenwood formula, in r²SCAN without spin, by our plane-wave PAW DFT code, at 500 eV on a shifted 3×3×3 mesh. The formula's delta function is broadened to a half-width of 0.1 eV at 1/e of its height. The conductivity is averaged over the axes. The structure is VASP's relaxed one, with no thermal motion, so the temperature enters only by the Fermi function. Spin–orbit coupling, localisation beyond the cell, and a real sample's impurities, voids and surfaces are left out.", "known_error": "It narrowly missed our bar on 93 measured amorphous metals with under 40% of Mn, Fe and Co. It was about 10% low on average, and the root-mean-square error of the logarithm was 26% (32% among films), against 53% for one constant. By a split made afterwards, the 71 that are based on transition metals give 21% against 28%, with 83% of clearly different pairs in the right order, where our bar is 85%. All ten that measure over 300 µΩ cm came out at 0.4 to 0.7 of that. Only one of the 93 held nitrogen, and none was a boride or phosphide of an early transition metal.", "at_300_k_microohm_cm": 207.0, "at_other_broadenings_microohm_cm": {"0.05 eV": 204.0, "0.2 eV": 204.0, "0.4 eV": 196.0}, "notes_on_the_results": {"cautions": ["The ten checked alloys that were calculated at over 200 µΩ cm came out at 0.5 to 1.4 of their measured values, and mostly too low."]}}, "density_of_states": {"method": "Our sums over the same levels, in r²SCAN without spin, by our plane-wave PAW DFT code, each broadened by exp(−x²/s²) with s = 0.15 eV, and counting both spins.", "known_error": "It wasn't checked against measurements. A measured Sommerfeld coefficient is larger than the bare one, by the electrons' coupling to vibrations and spins.", "at_the_fermi_level_per_ev_and_atom": 0.74}, "run_times": ["r²SCAN ground state and Kubo–Greenwood sums in our DFT code (100 atoms): 163 s on 16 vCPUs (AMD EPYC)."]}